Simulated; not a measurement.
{"case": "P in place of Si at the interface of TiN(001) on Si(001)", "method": "The results below are calculated by density functional theory, and not measured. Each follows the name of its functional. The learned potential PET-MAD relaxed 184 starting structures. From its lowest, undistorted sites and displacements of the best, r²SCAN in our DFT code (PAW, 500 eV, Gaussian smearing of 0.1 eV) relaxed 20 to 0.02 eV/Å on a shifted 3×3 k-mesh, and gave the listed sites' values on 5×5. The slab has a dipole correction. Its two ends are held, at the distance that PET-MAD's relaxation or else the clean cell gave, unless r²SCAN's stress across it was over 0.3 GPa and so reset that. HSE06, also in our DFT code, ran on the whole cell at r²SCAN's structures. Its value is its difference from r²SCAN on 2×2, added to r²SCAN's. Taking that on 2×2 with another shift instead moves the energies and shifts that are given by up to 0.01 eV. For 4 of HSE06's sites our DFT code warned that a state with a gap or unpaired electrons might lie lower, which wasn't pursued. Band edges are the bulk crystal's in the same functional, placed in the cell by the potential at its atoms. For the lower density, only each region's lowest site, and any undistorted rival of a distorted one, were relaxed again by r²SCAN in a wider cell, with spin where they had it and values on 3×3. The meshes leave a change of under about 0.03 eV between the densities unresolved. A site has spin only where a moment is given. Nothing has spin–orbit coupling.", "check_against_measurements": "This method failed its check against measurements: r²SCAN missed 14 segregation and partition energies at silicides and germanides by 0.46 eV (root mean square), against 0.28 eV for guessing zero, though nearly all of those rest on one study each and about half weren't at equilibrium. Its shifts at the lowest site missed 22 measured changes in the effective barrier, mostly at unknown densities of dopant, by 0.26 eV, against 0.29 eV for guessing no change, and had the right sign for only 11 of the 15 that were 0.1 eV or more. No measurement tested the segregation energy from the semiconductor's interior, which site is lowest, the barriers themselves, or any value in HSE06 or at the lower density.", "numerical_checks": "In 24 cases at contacts, r²SCAN single points in VASP came within 0.08 eV of our DFT code's for one segregation energy each and any shift, and a finer k-mesh moved those by up to 0.04 eV. A longer search found no lower site for that energy but for a form of Se in Si that only a dense sheet can take. A slab thinner by a fifth moved four dopants' energies at one contact by up to 0.07 eV from the semiconductor's interior and 0.13 eV from the metal's.", "limits": "This is one ordered interface at 0 K, with one dopant atom in each cell. It has no steps, dislocations, vacancies, clusters or second phases, which can dominate a real sample, and nothing tests whether so much of the dopant would dissolve.", "interface": "Calculated figures here are r²SCAN's, unless another method is named. TiN (rock salt, space group Fm-3m, with a = 4.23 Å before straining) is laid with its (001) face on Si(001), and its [1 0 0] direction along the semiconductor's [3 1 0]. The semiconductor has r²SCAN's own lattice, and the contact is strained to fit it, by +1.7% both along that direction and across it. That leaves it under a mean tension of 7.1 GPa, which a relaxed film lacks. That stress lowers a dopant's energy inside the contact by about 0.22 eV for each 5 Å³ that it adds, and does the opposite for one that shrinks the crystal. This orientation was picked because it fits a small cell, and needn't be the one in which a real film grows. The Si ends in a plane of 5 Si, with 2 bonds between those atoms. The next plane has 8 Ti and 8 N, and the one over it 8 Ti and 8 N. The bonds from the semiconductor to the contact, up to 1.2 times the sum of the covalent radii, are 6 Si–Ti of 2.56 to 2.91 Å and 2 Si–N of 1.84 to 1.86 Å. The slab has 30 Å of the semiconductor under 15 Å of the contact. The contact's far face is held on the strained crystal's sites, and is bare. Hydrogen closes every bond of the semiconductor's far face. The learned potential PET-MAD searched over where the contact begins and how the two lie, and r²SCAN relaxed 2 of its lowest structures. The lowest of those was taken. Short anneals with that potential then found no lower arrangement of the same atoms, and in r²SCAN another is only 0.18 eV higher. The search may have missed a lower structure, and kept only abrupt ones, so any mixing or further reaction of the two crystals is left out. The structure wasn't compared with a measured one.", "definitions": "The segregation energy is that of the cell with P on the lowest site found at the interface, less that with it on the lowest found in one side's interior, both in place of Si. It is negative where the dopant prefers the interface, which reaches from about 4.0 Å under the boundary to 4.3 Å over it. The boundary is the height at which Si, below, meets TiN. The energies in sites count from that lowest site at the interface. Every cell is neutral and has one dopant, so in an interior too the dopants form a sheet. Its carriers can pass to the other side, 1 to 2 nm away, so that reference isn't a bulk crystal's at a set Fermi level. The shift is the doped cell's barrier for electrons less the clean cell's, from the electrostatic potential at the deep atoms of each side, so that it includes any band bending in the first 1 to 2 nm. The barrier for holes changes by as much the other way. A barrier lies between the Fermi level and a band edge of bulk Si, and is negative where the Fermi level is in that band. P was also tried as an interstitial, with DFT only where the potential put that near the lowest. Sites that replace different atoms are compared at the chemical potentials that the crystals Si and TiN set. It wasn't tried in place of Ti or N, where it may lie lower.", "warnings": ["HSE06 had a coarse k-mesh here, on which other contacts' shifts were up to about 0.1 eV off.", "Some of these results are doubtful; see the notes after them."], "dopant_density_in_1e14_per_cm2": 1.35, "segregation_energy_eV": {"from the interior of Si": {"r2SCAN": -1.46, "HSE06": -1.54}}, "electron_barrier_shift_eV": {"r2SCAN": -0.27, "HSE06": -0.33}, "lowest_site_at_the_interface": {"relaxed_in": "r2SCAN", "place": "the first atomic layer of Si", "sort": "in place of Si", "height_over_the_boundary_A": -1.4, "neighbours": "3 Si at 2.28 to 2.35 Å and 1 Ti at 2.58 Å", "replaces_atom": 115}, "barriers_eV": {"r2SCAN": {"clean": {"for electrons": 0.54, "for holes": 0.24}, "doped": {"for electrons": 0.27, "for holes": 0.51}}, "HSE06": {"clean": {"for electrons": 0.68, "for holes": 0.47}, "doped": {"for electrons": 0.35, "for holes": 0.8}}}, "at_a_lower_density_in_r2SCAN": {"dopant_density_in_1e14_per_cm2": 0.67, "segregation_energy_eV": {"from the interior of Si": -1.43}, "electron_barrier_shift_eV": -0.14, "neighbours_at_the_interface": "3 Si at 2.28 to 2.35 Å and 1 Ti at 2.58 Å"}, "sites": [{"relaxed_in": "r2SCAN", "place": "the interior of Si", "sort": "in place of Si", "height_over_the_boundary_A": -16.0, "neighbours": "4 Si at 2.34 Å", "replaces_atom": 54, "counts_as_the_interface": false, "energy_eV": {"r2SCAN": 1.46, "HSE06": 1.54}, "raises_the_upper_ends_levels_against_the_lowers_by_eV": {"r2SCAN": 0.62}}, {"relaxed_in": "r2SCAN", "place": "the seventh atomic layer of Si", "sort": "in place of Si", "height_over_the_boundary_A": -9.2, "neighbours": "4 Si at 2.33 to 2.35 Å", "replaces_atom": 89, "counts_as_the_interface": false, "energy_eV": {"r2SCAN": 1.32}, "raises_the_upper_ends_levels_against_the_lowers_by_eV": {"r2SCAN": 0.58}}, {"relaxed_in": "r2SCAN", "place": "the third atomic layer of Si", "sort": "in place of Si", "height_over_the_boundary_A": -3.9, "neighbours": "4 Si at 2.27 to 2.35 Å", "replaces_atom": 113, "counts_as_the_interface": true, "energy_eV": {"r2SCAN": 0.8, "HSE06": 0.78}, "electron_barrier_shift_eV": {"r2SCAN": -0.45, "HSE06": -0.54}}, {"relaxed_in": "r2SCAN", "place": "the first atomic layer of Si", "sort": "in place of Si", "height_over_the_boundary_A": -1.4, "neighbours": "3 Si at 2.28 to 2.35 Å and 1 Ti at 2.58 Å", "replaces_atom": 115, "counts_as_the_interface": true, "energy_eV": {"r2SCAN": 0.0, "HSE06": 0.0}, "electron_barrier_shift_eV": {"r2SCAN": -0.27, "HSE06": -0.33}}, {"relaxed_in": "r2SCAN", "place": "the first atomic layer of Si", "sort": "in place of Si", "height_over_the_boundary_A": -1.4, "neighbours": "3 Si at 2.29 to 2.34 Å and 1 Ti at 2.59 Å", "replaces_atom": 120, "moved_off_that_site_A": 0.4, "counts_as_the_interface": true, "energy_eV": {"r2SCAN": 0.27}, "electron_barrier_shift_eV": {"r2SCAN": -0.15}}, {"relaxed_in": "r2SCAN", "place": "the first atomic layer of Si", "sort": "in place of Si", "height_over_the_boundary_A": -1.4, "neighbours": "3 Si at 2.29 to 2.35 Å and 1 Ti at 2.57 Å", "replaces_atom": 125, "counts_as_the_interface": true, "energy_eV": {"r2SCAN": 0.05, "HSE06": 0.05}, "electron_barrier_shift_eV": {"r2SCAN": -0.28, "HSE06": -0.34}}, {"relaxed_in": "r2SCAN", "place": "the first atomic layer of Si", "sort": "in place of Si", "height_over_the_boundary_A": -1.1, "neighbours": "2 Si at 2.25 to 2.31 Å and 2 Ti at 2.64 to 2.88 Å", "replaces_atom": 110, "moved_off_that_site_A": 0.7, "counts_as_the_interface": true, "energy_eV": {"r2SCAN": 0.33}, "electron_barrier_shift_eV": {"r2SCAN": 0.16}}], "change_in_an_electrons_potential_energy": {"about": "In r²SCAN, with the dopant on that lowest site: the median over the other atoms in slices of 4 Å, against the deep atoms of Si.", "height_over_the_boundary_A": [-30, -26, -21, -18, -15, -11, -6, -2, 2, 6, 11, 15], "eV": [0.0, 0.0, 0.0, 0.0, 0.0, 0.0, -0.01, 0.0, 0.27, 0.27, 0.27, 0.27]}, "structures": {"about": "Cartesian positions in Å, both relaxed in r²SCAN. The doped one has the lowest site at the interface, and began from PET-MAD's relaxed structure. Atoms count from 1.", "cell": [[3.8496, 7.6993, 0.0], [-7.6993, 3.8496, 0.0], [0.0, 0.0, 61.0836]], "boundary_z": 38.74, "held_atoms": [1, 2, 9, 10, 17, 18, 25, 26, 33, 34, 41, 42, 43, 44, 45, 46, 47, 48, 49, 50, 180, 181, 182, 183, 190, 191, 192, 193, 200, 201, 202, 203, 210, 211, 212, 213, 220, 221, 222, 223, 230, 231, 232, 233, 240, 241, 242, 243, 250, 251, 252, 253], "clean": ["Si 1.914 4.133 7.873", "Si -3.861 3.785 9.159", "Si -3.861 5.714 10.517", "Si -1.936 1.902 11.876", "Si -1.936 3.827 13.236", "Si -3.861 11.524 14.596", "Si -0.011 1.899 15.957", "Si -1.936 9.599 17.317", "Si 1.914 7.982 7.873", "Si -3.861 7.634 9.159", "Si -3.861 9.564 10.517", "Si -1.936 5.752 11.876", "Si -1.936 7.677 13.236", "Si -0.011 3.824 14.596", "Si -0.011 5.749 15.957", "Si -5.786 5.750 17.317", "Si -1.936 4.133 7.873", "Si -3.861 11.484 9.159", "Si -0.011 1.864 10.517", "Si -1.936 9.601 11.876", "Si -5.786 3.827 13.236", "Si -0.011 7.674 14.596", "Si -0.011 9.599 15.957", "Si 1.914 5.750 17.317", "Si -1.936 7.982 7.873", "Si -0.011 3.785 9.159", "Si -0.011 5.714 10.518", "Si -5.786 5.752 11.876", "Si 1.914 3.827 13.236", "Si -3.861 3.824 14.596", "Si -3.861 5.749 15.957", "Si -1.936 1.900 17.317", "Si -5.786 4.133 7.873", "Si -0.011 7.634 9.159", "Si -0.011 9.563 10.517", "Si 1.914 5.752 11.876", "Si 1.914 7.677 13.236", "Si -3.861 7.674 14.596", "Si -3.861 9.599 15.957", "Si -1.936 5.750 17.317", "H 1.915 5.606 7.671", "H -5.786 7.416 6.500", "H -1.936 1.756 7.670", "H 1.914 7.415 6.500", "H -1.935 3.566 6.500", "H -1.937 5.606 7.671", "H -1.935 9.455 7.669", "H -1.936 7.415 6.500", "H -5.785 5.606 7.670", "H -5.785 3.566 6.500", "Si -5.786 3.825 18.677", "Si -0.011 7.674 20.039", "Si -0.011 9.599 21.399", "Si 1.915 5.751 22.760", "Si 1.915 7.676 24.121", "Si -3.861 7.675 25.482", "Si -3.862 9.599 26.844", "Si -1.931 5.741 28.196", "Si -1.934 7.659 29.558", "Si -0.016 3.816 30.934", "Si 1.914 3.825 18.678", "Si -3.861 3.825 20.038", "Si -3.861 5.749 21.398", "Si -1.936 1.901 22.760", "Si -1.936 3.825 24.122", "Si -3.859 11.525 25.483", "Si -0.005 1.902 26.842", "Si -1.939 9.595 28.207", "Si -5.783 3.824 29.566", "Si -0.009 7.675 30.918", "Si 1.913 7.675 18.677", "Si -3.861 7.674 20.038", "Si -3.861 9.600 21.397", "Si -1.937 5.749 22.760", "Si -1.938 7.676 24.118", "Si -0.008 3.824 25.478", "Si -0.011 5.751 26.834", "Si -5.781 5.755 28.209", "Si 1.908 3.840 29.565", "Si -3.853 3.817 30.923", "Si -1.936 3.825 18.677", "Si 3.838 7.675 20.037", "Si -0.012 1.901 21.398", "Si -1.937 9.600 22.758", "Si -5.787 3.825 24.118", "Si -0.014 7.677 25.477", "Si -0.017 9.600 26.839", "Si 1.908 5.758 28.200", "Si 1.912 7.689 29.554", "Si -3.861 7.680 30.913", "Si -1.936 7.675 18.678", "Si -0.011 3.826 20.038", "Si -0.011 5.750 21.400", "Si -5.786 5.750 22.758", "Si -5.783 7.674 24.118", "Si -3.864 3.826 25.480", "Si -3.860 5.749 26.842", "Si -1.937 1.904 28.191", "Si -1.932 3.818 29.560", "Si 3.833 7.691 30.916", "Si -0.006 5.750 32.273", "Si -5.789 5.695 33.697", "Si -5.741 7.621 35.017", "Si -3.733 3.901 36.482", "Si -2.963 5.871 37.786", "Si -0.008 9.591 32.292", "Si 1.953 5.672 33.599", "Si 1.962 7.546 34.968", "Si -3.819 7.685 36.459", "Si -4.519 9.461 37.886", "Si -3.897 5.752 32.265", "Si -1.945 1.863 33.666", "Si -1.974 3.901 34.882", "Si 3.793 7.596 36.510", "Si -0.721 1.951 37.392", "Si -3.832 9.616 32.261", "Si -1.969 5.829 33.581", "Si -1.963 7.769 34.954", "Si -0.063 3.838 36.191", "Si -0.361 5.757 37.490", "Si -0.013 1.894 32.314", "Si -1.927 9.694 33.662", "Si -5.761 3.837 35.187", "Si -0.009 7.681 36.215", "Si -3.103 1.850 37.394", "Ti -3.265 11.116 39.940", "N -3.273 6.156 39.576", "Ti -4.254 9.092 41.889", "N -4.216 4.264 41.935", "Ti -5.172 7.151 44.004", "N -1.339 10.040 44.079", "Ti -2.174 8.205 39.939", "N -2.282 3.321 39.925", "Ti -3.243 6.187 41.915", "N 0.590 9.084 41.991", "Ti -4.233 4.269 44.041", "N -0.373 7.150 44.073", "Ti 0.635 9.079 39.910", "N 0.604 4.201 39.901", "Ti -0.355 7.158 41.972", "N -0.377 2.329 41.990", "Ti -1.345 5.231 44.060", "N 2.508 8.107 44.085", "Ti 1.414 6.198 39.751", "N -6.136 5.215 39.842", "Ti 0.592 4.277 41.978", "N -3.269 11.005 41.937", "Ti -0.367 2.331 44.083", "N -4.231 9.076 44.028", "Ti -5.302 7.080 39.928", "N -1.349 10.057 39.869", "Ti -6.168 5.240 41.971", "N -2.304 8.118 41.919", "Ti -3.266 10.995 44.045", "N -3.260 6.191 44.039", "Ti -4.230 4.161 39.938", "N -0.396 7.240 39.908", "Ti -1.325 10.029 41.971", "N -1.330 5.224 41.949", "Ti -2.305 8.112 44.018", "N -2.299 3.304 44.088", "Ti -1.272 5.145 39.907", "N 2.490 8.087 39.914", "Ti -2.272 3.283 42.001", "N 1.547 6.181 41.914", "Ti 0.589 9.085 44.088", "N 0.589 4.263 44.076", "Ti -0.381 2.341 39.912", "N -4.165 9.104 39.673", "Ti 2.481 8.090 41.983", "N -5.184 7.148 41.913", "Ti 1.546 6.180 44.089", "N -6.149 5.225 44.077", "Ti -6.142 5.226 46.181", "N -2.302 8.113 46.146", "Ti -3.265 11.001 48.260", "N -3.265 6.190 48.271", "Ti -4.226 9.077 50.367", "N -4.226 4.264 50.373", "Ti -5.188 7.151 52.482", "N -1.338 10.038 52.482", "Ti -6.150 5.226 54.584", "N -2.300 8.113 54.584", "Ti -1.346 10.042 46.184", "N -1.339 5.227 46.161", "Ti -2.299 8.114 48.263", "N -2.303 3.304 48.284", "Ti -3.263 6.188 50.359", "N 0.586 9.075 50.373", "Ti -4.225 4.263 52.482", "N -0.376 7.151 52.482", "Ti -1.338 10.038 54.584", "N -1.338 5.226 54.584", "Ti -2.306 3.307 46.174", "N 1.550 6.188 46.165", "Ti 0.587 9.073 48.261", "N 0.589 4.264 48.280", "Ti -0.374 7.151 50.381", "N -0.375 2.339 50.373", "Ti -1.338 5.226 52.482", "N 2.512 8.113 52.482", "Ti -2.300 3.301 54.584", "N 1.549 6.188 54.584", "Ti 2.517 8.108 46.173", "N -5.186 7.152 46.142", "Ti 1.548 6.187 48.251", "N -6.147 5.226 48.279", "Ti 0.587 4.264 50.379", "N -3.262 11.000 50.373", "Ti -0.376 2.339 52.482", "N -4.225 9.076 52.482", "Ti 2.512 8.113 54.584", "N -5.188 7.151 54.584", "Ti -4.223 9.068 46.177", "N -4.225 4.265 46.152", "Ti -5.189 7.150 48.266", "N -1.340 10.038 48.279", "Ti -6.152 5.225 50.368", "N -2.301 8.113 50.373", "Ti -3.263 11.000 52.482", "N -3.263 6.188 52.482", "Ti -4.225 9.076 54.584", "N -4.225 4.264 54.584", "Ti -3.266 6.192 46.184", "N 0.586 9.075 46.175", "Ti -4.225 4.263 48.262", "N -0.379 7.150 48.282", "Ti -1.337 10.037 50.367", "N -1.339 5.226 50.372", "Ti -2.300 8.113 52.482", "N -2.300 3.301 52.482", "Ti -3.263 6.188 54.584", "N 0.587 9.076 54.584", "Ti -0.383 7.153 46.168", "N -0.375 2.338 46.175", "Ti -1.338 5.227 48.262", "N 2.513 8.112 48.284", "Ti -2.300 3.300 50.382", "N 1.549 6.188 50.369", "Ti 0.587 9.076 52.482", "N 0.587 4.263 52.482", "Ti -0.376 7.151 54.584", "N -0.376 2.339 54.584", "Ti 0.592 4.261 46.172", "N -3.265 10.998 46.151", "Ti -0.376 2.342 48.261", "N -4.224 9.073 48.274", "Ti 2.510 8.113 50.382", "N -5.187 7.150 50.374", "Ti 1.549 6.188 52.482", "N -6.150 5.226 52.482", "Ti 0.587 4.264 54.584", "N -3.263 11.000 54.584"], "doped": ["Si 1.914 4.133 7.871", "Si -3.861 3.785 9.157", "Si -3.863 5.714 10.516", "Si -1.939 1.904 11.875", "Si -1.941 3.829 13.235", "Si -3.866 11.526 14.595", "Si -0.019 1.902 15.955", "Si -1.944 9.603 17.316", "Si 1.914 7.982 7.871", "Si -3.861 7.634 9.157", "Si -3.863 9.564 10.516", "Si -1.939 5.753 11.875", "Si -1.941 7.678 13.235", "Si -0.017 3.827 14.595", "Si -0.019 5.752 15.955", "Si -5.794 5.753 17.316", "Si -1.936 4.133 7.871", "Si -3.861 11.484 9.157", "Si -0.014 1.865 10.516", "Si -1.939 9.603 11.875", "Si -5.791 3.829 13.235", "Si -0.017 7.677 14.595", "Si -0.019 9.602 15.955", "Si 1.905 5.753 17.316", "Si -1.936 7.982 7.871", "Si -0.011 3.785 9.157", "Si -0.014 5.714 10.516", "Si -5.789 5.753 11.875", "Si 1.909 3.829 13.235", "Si -3.867 3.827 14.595", "Si -3.868 5.752 15.955", "Si -1.944 1.904 17.316", "Si -5.786 4.133 7.871", "Si -0.011 7.634 9.157", "Si -0.014 9.564 10.515", "Si 1.911 5.753 11.875", "Si 1.909 7.678 13.235", "Si -3.866 7.677 14.595", "Si -3.868 9.602 15.955", "Si -1.944 5.753 17.316", "H 1.915 5.606 7.669", "H -5.786 7.416 6.498", "H -1.936 1.756 7.668", "H 1.914 7.415 6.498", "H -1.935 3.566 6.498", "H -1.937 5.606 7.669", "H -1.935 9.455 7.667", "H -1.936 7.415 6.498", "H -5.785 5.606 7.668", "H -5.785 3.566 6.498", "Si -5.796 3.829 18.676", "Si -0.022 7.679 20.037", "Si -0.024 9.604 21.398", "Si 1.901 5.757 22.759", "Si 1.899 7.682 24.120", "Si -3.877 7.682 25.482", "Si -3.880 9.608 26.843", "Si -1.950 5.747 28.193", "Si -1.956 7.666 29.551", "Si -0.033 3.826 30.936", "Si 1.903 3.829 18.676", "Si -3.871 3.829 20.037", "Si -3.873 5.754 21.397", "Si -1.949 1.907 22.758", "Si -1.951 3.831 24.120", "Si -3.875 11.532 25.481", "Si -0.023 1.910 26.841", "Si -1.956 9.604 28.204", "Si -5.804 3.831 29.566", "Si -0.037 7.685 30.914", "Si 1.903 7.679 18.676", "Si -3.872 7.679 20.037", "Si -3.874 9.605 21.396", "Si -1.950 5.756 22.759", "Si -1.953 7.682 24.118", "Si -0.023 3.832 25.477", "Si -0.028 5.758 26.833", "Si -5.801 5.762 28.209", "Si 1.889 3.848 29.565", "Si -3.874 3.830 30.922", "Si -1.946 3.829 18.676", "Si 3.828 7.680 20.036", "Si -0.024 1.906 21.397", "Si -1.951 9.605 22.757", "Si -5.802 3.831 24.117", "Si -0.029 7.684 25.476", "Si -0.033 9.608 26.838", "Si 1.889 5.767 28.200", "Si 1.890 7.698 29.556", "Si -3.879 7.690 30.911", "Si -1.946 7.679 18.677", "Si -0.022 3.831 20.037", "Si -0.024 5.755 21.399", "Si -5.799 5.756 22.757", "Si -5.798 7.681 24.117", "Si -3.880 3.832 25.478", "Si -3.880 5.755 26.841", "Si -1.954 1.913 28.191", "Si -1.951 3.827 29.562", "Si 3.812 7.694 30.919", "Si -0.028 5.763 32.275", "Si -5.800 5.709 33.695", "Si -5.769 7.620 35.037", "Si -3.735 3.909 36.484", "Si -2.976 5.895 37.774", "Si -0.049 9.603 32.284", "Si 1.922 5.670 33.609", "Si 1.940 7.561 34.950", "Si -3.849 7.727 36.468", "Si -4.547 9.505 37.904", "Si -3.909 5.766 32.266", "Si -1.977 1.863 33.634", "Si -2.023 3.895 34.845", "Si 3.759 7.656 36.505", "P -0.725 1.989 37.368", "Si -3.859 9.619 32.268", "Si -1.984 5.852 33.590", "Si -1.979 7.789 34.974", "Si -0.132 3.836 36.165", "Si -0.457 5.745 37.484", "Si -0.028 1.900 32.310", "Si -1.959 9.708 33.674", "Si -5.772 3.863 35.196", "Si -0.008 7.676 36.227", "Si -3.073 1.852 37.417", "Ti -3.244 11.098 39.951", "N -3.267 6.156 39.559", "Ti -4.241 9.085 41.889", "N -4.213 4.262 41.936", "Ti -5.176 7.150 44.005", "N -1.335 10.038 44.079", "Ti -2.175 8.194 39.946", "N -2.277 3.312 39.915", "Ti -3.239 6.183 41.916", "N 0.593 9.079 42.001", "Ti -4.228 4.269 44.038", "N -0.369 7.147 44.076", "Ti 0.624 9.085 39.928", "N 0.607 4.198 39.890", "Ti -0.367 7.155 41.977", "N -0.373 2.327 41.980", "Ti -1.336 5.222 44.059", "N 2.512 8.106 44.083", "Ti 1.417 6.220 39.784", "N -6.137 5.211 39.823", "Ti 0.596 4.271 41.968", "N -3.265 11.003 41.942", "Ti -0.365 2.328 44.072", "N -4.228 9.073 44.028", "Ti -5.309 7.081 39.925", "N -1.341 10.051 39.859", "Ti -6.160 5.232 41.960", "N -2.300 8.115 41.924", "Ti -3.261 10.995 44.044", "N -3.257 6.189 44.038", "Ti -4.223 4.166 39.942", "N -0.391 7.228 39.909", "Ti -1.319 10.027 41.974", "N -1.328 5.220 41.954", "Ti -2.301 8.108 44.018", "N -2.295 3.300 44.087", "Ti -1.252 5.135 39.915", "N 2.498 8.093 39.905", "Ti -2.273 3.291 41.996", "N 1.552 6.179 41.913", "Ti 0.596 9.088 44.086", "N 0.592 4.260 44.074", "Ti -0.397 2.310 39.908", "N -4.159 9.096 39.664", "Ti 2.482 8.085 41.980", "N -5.181 7.144 41.910", "Ti 1.550 6.182 44.080", "N -6.146 5.223 44.071", "Ti -6.141 5.226 46.183", "N -2.300 8.111 46.145", "Ti -3.262 11.000 48.257", "N -3.263 6.189 48.271", "Ti -4.225 9.076 50.365", "N -4.225 4.263 50.373", "Ti -5.188 7.151 52.482", "N -1.338 10.038 52.482", "Ti -6.150 5.226 54.584", "N -2.300 8.113 54.584", "Ti -1.342 10.040 46.182", "N -1.336 5.226 46.160", "Ti -2.296 8.113 48.261", "N -2.301 3.303 48.284", "Ti -3.262 6.188 50.358", "N 0.587 9.075 50.373", "Ti -4.225 4.263 52.482", "N -0.376 7.151 52.482", "Ti -1.338 10.038 54.584", "N -1.338 5.226 54.584", "Ti -2.299 3.305 46.175", "N 1.552 6.185 46.162", "Ti 0.589 9.072 48.259", "N 0.590 4.262 48.279", "Ti -0.374 7.150 50.379", "N -0.374 2.339 50.372", "Ti -1.338 5.226 52.482", "N 2.512 8.113 52.482", "Ti -2.300 3.301 54.584", "N 1.549 6.188 54.584", "Ti 2.518 8.105 46.174", "N -5.183 7.150 46.139", "Ti 1.550 6.188 48.251", "N -6.146 5.225 48.278", "Ti 0.588 4.263 50.376", "N -3.261 11.000 50.372", "Ti -0.376 2.339 52.482", "N -4.225 9.076 52.482", "Ti 2.512 8.113 54.584", "N -5.188 7.151 54.584", "Ti -4.220 9.066 46.180", "N -4.223 4.264 46.149", "Ti -5.188 7.148 48.262", "N -1.339 10.037 48.279", "Ti -6.150 5.225 50.367", "N -2.300 8.112 50.372", "Ti -3.263 11.000 52.482", "N -3.263 6.188 52.482", "Ti -4.225 9.076 54.584", "N -4.225 4.264 54.584", "Ti -3.266 6.191 46.185", "N 0.588 9.073 46.173", "Ti -4.222 4.261 48.260", "N -0.377 7.149 48.281", "Ti -1.336 10.037 50.368", "N -1.338 5.225 50.372", "Ti -2.300 8.113 52.482", "N -2.300 3.301 52.482", "Ti -3.263 6.188 54.584", "N 0.587 9.076 54.584", "Ti -0.381 7.148 46.170", "N -0.372 2.336 46.168", "Ti -1.337 5.225 48.261", "N 2.515 8.110 48.283", "Ti -2.299 3.300 50.380", "N 1.550 6.187 50.369", "Ti 0.587 9.076 52.482", "N 0.587 4.263 52.482", "Ti -0.376 7.151 54.584", "N -0.376 2.339 54.584", "Ti 0.597 4.262 46.174", "N -3.262 10.996 46.149", "Ti -0.376 2.339 48.259", "N -4.222 9.072 48.273", "Ti 2.511 8.112 50.382", "N -5.187 7.150 50.373", "Ti 1.549 6.188 52.482", "N -6.150 5.226 52.482", "Ti 0.587 4.264 54.584", "N -3.263 11.000 54.584"]}, "notes_on_the_results": {"warnings": ["In r²SCAN a site about halfway to the interior of Si differs from the like site there by −0.14 eV, so that reference depends on its depth or its neighbours."]}, "run_times": ["r²SCAN relaxation in our DFT code, 21 runs (253 atoms): 658 to 1,547 s each on 16 vCPUs (AMD EPYC, Intel Xeon).", "search of the dopant's sites with the learned potential PET-MAD (253 atoms): 760 s on 16 vCPUs (Intel Xeon).", "r²SCAN single point in our DFT code, 12 runs (253 to 506 atoms): 428 to 884 s each on 32 vCPUs (AMD EPYC).", "HSE06 single point in our DFT code, 10 runs (253 atoms): 288 to 380 s each on 32 vCPUs (AMD EPYC).", "r²SCAN single point in our DFT code, 10 runs (253 atoms): 155 to 251 s each on 16 vCPUs (AMD EPYC).", "r²SCAN relaxation in our DFT code, 3 runs (506 atoms): 919 to 1,025 s each on 32 vCPUs (AMD EPYC).", "run in our DFT code that needed a larger machine, 2 runs (506 atoms): 1,513 to 1,874 s each on 32 vCPUs (AMD EPYC).", "r²SCAN single point in our DFT code, 2 runs (506 atoms): 790 to 991 s each on 60 vCPUs (Intel Xeon).", "run in our DFT code that needed a larger machine (506 atoms): 1,583 s on 60 vCPUs (Intel Xeon).", "r²SCAN band edges of a bulk crystal in our DFT code, 2 runs (2 atoms): 5 s each on 16 vCPUs (AMD EPYC).", "HSE06 band edges of a bulk crystal in our DFT code (2 atoms): 7 s on 16 vCPUs (AMD EPYC)."]}